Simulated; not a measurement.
{"formula": "Bi2ZnB2O7", "space_group": "Pba2", "property": "relaxed structure and ground state", "method": {"name": "rVV10", "program": "VASP 6.6.1", "in_general": "The crystal is relaxed with density functional theory in VASP, a plane-wave PAW code, using rVV10, a nonlocal van der Waals functional, with spin. DFT starts from a learned potential's guess (PET-MAD or PET-OMat) where that lies near the starting structure, and from the starting structure too where the guess goes far. A few collinear magnetic orders are tried wherever a moment survives, and the relaxation keeps the starting symmetry unless such an order lowers it. All this is at 0 K, for perfectly ordered crystals, without zero-point energy, spin–orbit coupling or a Hubbard U. VASP gives the energies, forces and stresses, and our own optimiser moves the atoms and the cell, with the stress corrected for the finite cutoff.", "caveats": ["Spin–orbit coupling, which is left out, may narrow this gap. In our tests on 266 insulators with bismuth, pooled over methods from PBE and r²SCAN to hybrids and G₀W₀, it took 0.45 eV off the gap in the median, and up to 1.7."]}, "values": {"volume_Å3_per_atom": 12.53, "density_g_per_cm3": 6.81, "formation_energy_eV_per_atom": -1.934, "band_gap_eV": 2.35, "least_direct_gap_eV": 2.5, "magnetic_order": "none"}, "structure": {"cell": {"a": 10.951, "b": 11.062, "c": 4.966}, "sites": [["Bi", "4c", 0.0132, 0.1853, 0], ["Bi", "4c", 0.1786, 0.5277, -0.0026], ["Zn", "4c", 0.241, 0.2571, 0.5108], ["B", "4c", 0.0138, 0.6273, 0.4551], ["B", "4c", 0.1154, 0.9771, 0.5008], ["O", "2a", 0, 0, 0.6251], ["O", "2b", 0, 0.5, 0.3602], ["O", "4c", 0.019, 0.6389, 0.7496], ["O", "4c", 0.0877, 0.2989, 0.3307], ["O", "4c", 0.1285, 0.6737, 0.3125], ["O", "4c", 0.1339, 0.0148, 0.2433], ["O", "4c", 0.1955, 0.9132, 0.6551], ["O", "4c", 0.2001, 0.1722, 0.8439]], "relaxed_in": "rVV10", "starting_structure": "a measured one from the Crystallography Open Database", "before_relaxation": {"space_group": "Pba2", "cell": {"a": 10.823, "b": 11.016, "c": 4.884}, "sites": [["Bi", "4c", 0.0155, 0.1881, 0], ["Bi", "4c", 0.1813, 0.5331, 0.002], ["Zn", "4c", 0.2403, 0.2593, 0.5101], ["B", "4c", 0.0143, 0.626, 0.4534], ["B", "4c", 0.1162, 0.9792, 0.4934], ["O", "2a", 0, 0, 0.6204], ["O", "2b", 0, 0.5, 0.3654], ["O", "4c", 0.0214, 0.6423, 0.7556], ["O", "4c", 0.0863, 0.3003, 0.3263], ["O", "4c", 0.1303, 0.672, 0.3135], ["O", "4c", 0.1362, 0.0229, 0.2442], ["O", "4c", 0.1957, 0.912, 0.6478], ["O", "4c", 0.1997, 0.1749, 0.8457]]}}, "measured": ["Measured at an unlisted temperature: a = 10.823 Å, b = 11.016 Å and c = 4.884 Å (Li et al., Crystal Growth & Design, 2009; COD 4509555). The relaxed volume is 3.3% larger. In the measured cell, the relaxed fractional coordinates put every atom within 0.10 Å of its measured place."], "notes_on_the_results": {"notes": ["Relaxed Bi₂ZnB₂O₇: space group Pba2, 48 atoms in the primitive cell, 12.53 Å³ per atom, 6.81 g/cm³", "Neighbours: Bi1 has 8 O at 2.19 to 3.06 Å [2 more O at 3.65 to 3.72 Å]. Bi2 has 6 O at 2.21 to 2.68 Å [2 more O at 3.10 to 3.18 Å]. Zn has 4 O at 1.95 to 1.99 Å [ZnO₄ tetrahedron, angles 101 to 120°]. B1 has 4 O at 1.47 to 1.53 Å. B2 has 3 O (2 at 1.36 and 1 at 1.43 Å). O1 and O2 have 2 B at 1.43 to 1.49 Å (129 to 143° apart) and 2 Bi at 2.68 to 2.77 Å. O3 has 1 B at 1.47 Å and 2 Bi at 2.34 and 2.47 Å. O4 has 1 B at 1.51 Å, 1 Zn at 1.96 Å (B–O–Zn 125°) and 1 Bi at 2.22 Å. O5 has 1 B at 1.53 Å, 1 Zn at 1.97 Å (B–O–Zn 121°) and 2 Bi at 2.31 and 2.69 Å. O6 has 1 B at 1.36 Å and 3 Bi (1 at 2.39, 1 at 2.60 and 1 at 2.99 Å). O7 has 1 B at 1.36 Å, 1 Zn at 1.99 Å (B–O–Zn 118°) and 1 Bi at 2.53 Å. O8 has 1 Zn at 1.95 Å and 2 Bi at 2.19 and 2.21 Å. The shortest Bi–B distance is 3.08 Å, Bi–Zn 3.57 Å and Bi–Bi 3.80 Å.", "Formation energy: −1.934 eV per atom, from rhombohedral Bi (space group R-3m), hcp Zn (space group P6_3/mmc), α-rhombohedral B (space group R-3m) and O₂ molecules.", "Magnetism: no moments survive from a start with parallel spins.", "Band gap (rVV10): 2.35 eV, indirect, from a point near k = (0.22, 0, 0) to the zone-boundary point k = (0, 0, 0.5). The least direct gap is 2.50 eV, at the zone-boundary point k = (0, 0, 0.5). Spin–orbit coupling, which is left out, may narrow this gap. In our tests on 266 insulators with bismuth, pooled over methods from PBE and r²SCAN to hybrids and G₀W₀, it took 0.45 eV off the gap in the median, and up to 1.7. Here k is in the reciprocal axes of the conventional cell."]}, "run_times": {"this_calculation": ["The learned potential PET-MAD, first guess at the structure, which DFT may not use (48 atoms): 22 s on 4 vCPUs (AMD EPYC).", "VASP, rVV10 single point, 2 runs (48 atoms): 5.0 min (8 k-points, spin-polarised, light settings) and 7.7 min (32 k-points) on 32 vCPUs.", "The learned potential PET-OMat, finite-difference Hessian to precondition DFT's relaxation (48 atoms): 18 s on 4 vCPUs (AMD EPYC).", "VASP, rVV10 relaxation (48 atoms, 8 k-points, 4 steps): 11 min on 32 vCPUs (AMD EPYC).", "VASP, rVV10 single point with band energies (48 atoms, 16 k-points, bands at 73 k-points): 30 min on 32 vCPUs (AMD EPYC).", "Together these used 29 vCPU-hours."]}}